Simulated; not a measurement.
{"formula": "CaYPd8B2", "space_group": "P6/mmm", "property": "plasma frequency and Fermi velocity", "method": {"name": "r²SCAN", "program": "The DFT code and BoltzTraP2 26.3.1", "known_error": "In our tests on 28 metals, its plasma frequencies missed the measured ones by 13% in the median and were mostly too high, most of all in the magnets Fe and FeSn, at 1.7 and 2.6 times the measured."}, "notes": ["BoltzTraP2 interpolated the bands from 95 irreducible k-points. The sums over the Fermi surface are at 300 K, without spin–orbit coupling. The plasma frequency is Drude's, unscreened. All electrons are taken to have one mean free path λ, which isn't calculated. Correlations that make electrons heavier are left out."], "values": {"plasma_frequency_eV": 4.11, "rms_fermi_velocity_1e5_m_per_s": 6.33, "resistivity_times_mean_free_path_1e-16_ohm_m2": 19.7, "lowest_plasma_frequency_eV": 3.29, "highest_plasma_frequency_eV": 5.39, "resistivity_times_mean_free_path_along_best_axis_1e-16_ohm_m2": 12.1, "resistivity_times_mean_free_path_along_worst_axis_1e-16_ohm_m2": 28.6}, "structure": {"cell": {"a": 5.41, "c": 7.517}, "sites": [["Ca", "1a", 0, 0, 0], ["Y", "1b", 0, 0, 0.5], ["Pd", "2d", "1/3", "2/3", 0.5], ["Pd", "6i", 0.5, 0, 0.1959], ["B", "2c", "1/3", "2/3", 0]], "relaxed_in": "r²SCAN", "starting_structure": "a calculated one, made by putting other elements into a structure from the Materials Project or the Crystallography Open Database and relaxing it with the learned potential PET-OMat"}, "ground_state": {"method": "r²SCAN", "program": "dft", "energy_above_hull_meV_per_atom": 43, "magnetic_order": "none"}, "notes_on_the_results": {"notes": ["The plasma frequency is 3.29 eV in the ab plane and 5.39 along c, with a root mean square of 4.11. On their own k-mesh, these sums have 0.26 states per eV and atom at the Fermi level.", "The resistivity times λ is 28.6 × 10⁻¹⁶ Ω m² in the ab plane and 12.1 along c, with a harmonic mean of 19.7."]}, "run_times": {"this_property": ["r²SCAN single point with band energies (12 atoms, 384 k-points, bands at 48 k-points): 27 s on 4 vCPUs (AMD EPYC).", "r²SCAN single point with band energies, 2 runs (12 atoms, 384 k-points): 12 s (bands at 95 k-points) and 23 s (bands at 320 k-points) on 16 vCPUs (AMD EPYC).", "BoltzTraP2, band interpolation and Boltzmann transport, 2 runs (12 atoms, 5 bands): 7 s (48 irreducible k-points) and 7 s (95 irreducible k-points) on 4 vCPUs (AMD EPYC).", "Together these used 12 vCPU-minutes."]}}